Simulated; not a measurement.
{"formula": "Sr3PBr3", "space_group": "I4_132", "property": "refractive index and optical absorption", "method": {"name": "r²SCAN+rVV10 by independent particles, moved to HSE06's gap, without excitons, local fields, phonons or spin–orbit coupling", "program": "dft", "known_error": "In our tests on 54 crystals with direct gaps over 1.2 eV, it missed the refractive index measured below the gap by 3% on average, while Abbe numbers were about a quarter too high, and absorption near the edge was often only half the measured."}, "notes": ["The onsets share the error of HSE06's gap. In our tests on 150 semiconductors to which it gave 1 to 4 eV, HSE06 missed the measured gap by 0.3 eV on average, and was up to about 1 eV too narrow in ionic ones.", "The remaining notes are on the crystal's structure and ground state.", "The gap in r²SCAN+rVV10 is typically 20 to 30% too narrow, by our tests."], "caution": "Some of these results are doubtful; see the notes after them.", "values": {"refractive_index_at_long_wavelengths": 2.0, "electronic_permittivity": 4.0, "refractive_index_at_589_nm": 2.12, "abbe_number": null, "onset_of_direct_absorption_at_1_per_μm_eV": 2.82, "onset_above_band_gap_eV": 0.11, "onset_of_direct_absorption_at_10_per_μm_eV": 3.22, "direct_absorption_at_589_nm_per_μm": 0, "efficiency_of_an_ideal_solar_cell_0.5_μm_thick_by_direct_absorption_percent": 6.7}, "structure": {"cell": {"a": 12.379}, "sites": [["Sr", "24g", 0.125, 0.1173, 0.3673], ["P", "8a", 0.125, 0.125, 0.125], ["Br", "24h", 0.125, 0.376, 0.874]], "relaxed_in": "r²SCAN+rVV10", "starting_structure": "a guess, made by putting other elements into another crystal's structure, and relaxing or resizing it with learned potentials"}, "ground_state": {"method": "r²SCAN+rVV10", "program": "dft", "energy_above_hull_meV_per_atom": 0, "magnetic_order": "none"}, "notes_on_the_results": {"notes": ["Every transition is moved up by 0.49 eV, which makes the least direct gap 2.74 eV, as in HSE06. The band gap in HSE06 is 2.71 eV, and without phonons nothing is absorbed between the two.", "The transition across r²SCAN+rVV10's least direct gap, at Γ, is weak: its Kane energy 2|p|²/m is 0.16 eV, as a mean over polarisations. Several states lie at each end, and the Kane energy is summed over those at one end. The first transition at that point whose mean Kane energy is 1 eV or more lies 0.50 eV higher.", "Up to 10 eV, the mean ε₂, smoothed by 0.1 eV, has peaks of 2.8 at 3.8 eV, 2.7 at 5.5 eV and 4.4 at 8.2 eV.", "The index rises by 0.1292 from 656 to 486 nm, for an Abbe number of 8.7, which doesn't count, since the crystal absorbs at or near those wavelengths.", "Sunlight (AM1.5G) offers 3.9 mA/cm² above the band gap of 2.71 eV, of which a film 500 nm thick on a mirror, with no reflection at its front, absorbs 3.0. With only the radiative loss of a perfect absorber with that gap, a film's efficiency would be 6.7%.", "The remaining notes are on the crystal's structure and ground state.", "Learned potentials relaxed some other structures of this formula and put them higher, and DFT didn't calculate them, so one may still be lower."]}, "run_times": {"this_property": ["HSE06 single point with band energies (28 atoms, 3×3×3 k-mesh, bands at 3 k-points): 69 s on 32 vCPUs (Intel Xeon).", "r²SCAN+rVV10 single point with independent-particle optics (28 atoms, 3×3×3 k-mesh, 334 bands, k·p interpolation between the k-points): 3.2 min on 4 vCPUs (Intel Xeon).", "r²SCAN+rVV10 single point with independent-particle optics (28 atoms, 3×3×3 k-mesh, 1 k-point for the optics, 116 empty bands): 1.7 min on 4 vCPUs (Intel Xeon).", "Together these used 56 vCPU-minutes."]}}